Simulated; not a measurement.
{"formula": "Li3BrCl2", "space_group": "Fdd2", "property": "orbital make-up of the electronic states", "method": {"name": "r²SCAN, with Löwdin's projections of the states", "program": "our DFT code", "known_error": "In our tests on 61 crystals, our DFT code and VASP agreed within 0.05 eV on a centre and 1 point on a share nine times in ten, but another choice of orbitals often changes a share by 10 to 60% of itself, and typically moves a centre by 0.1 eV, or by 0.3 for an early metal's d and 0.7 for a metal's p."}, "notes": ["Our DFT code projects the states on free atoms' orbitals, made orthogonal by Löwdin's method, and our own script averages over energy, so counts and shares are approximate.", "A shell's centre is the mean energy of the middle 80% of its filled states, over all its element's atoms, and its marks are the means around their 10% and 90% points. Its count includes its share of the bonds, so a formally empty shell has one too.", "Energies are from the valence-band top, and states are counted down to −17 eV. A shell may have gaps between its marks, so its centre is a mean and needn't be a level. Weight in a distant band can pull a mark far out, and the centre too.", "The shares of the highest filled and the lowest empty state are means over any states that are degenerate with them. Those within 0.3 eV can differ, since a flatter band nearby can outweigh that state.", "These states are calculated without spin–orbit coupling, which would split Br 4p.", "The remaining notes are on the crystal's structure and ground state.", "The gap of a halide in r²SCAN is typically 25 to 35% too narrow, by our tests."], "caution": "Some of these results are doubtful; see the notes after them.", "structure": {"cell": {"a": 7.914, "b": 23.735, "c": 11.179}, "sites": [["Li", "16b", -0.0006, 0.2445, 0], ["Li", "16b", 0.0109, 0.4197, 0.9932], ["Li", "16b", 0.0114, 0.0825, 0.9891], ["Br", "16b", 0.0009, 0.1688, 0.3694], ["Cl", "8a", 0, 0, 0.3689], ["Cl", "8a", 0, 0, 0.8685], ["Cl", "16b", -0.0002, 0.1654, 0.8691]], "relaxed_in": "r²SCAN", "starting_structure": "a calculated one from the Alexandria database"}, "values": {"filled_shells": {"Br 4p": {"electrons_per_atom": 5.7, "centre_eV": -0.63, "lower_mark_eV": -1.8, "upper_mark_eV": -0.2}, "Cl 3p": {"electrons_per_atom": 5.8, "centre_eV": -1.44, "lower_mark_eV": -2.1, "upper_mark_eV": -0.7}}, "shares_within_0.3_eV_of_the_valence_band_top_percent": {"Br 4p": 80, "Cl 3p": 19, "the rest": 1}, "shares_within_0.3_eV_of_the_conduction_band_bottom_percent": {"Cl 3p": 1, "Br 4p": 1, "the rest": 98}, "shares_of_the_highest_filled_state_percent": {"Br 4p": 82, "Cl 3p": 17, "the rest": 1}, "shares_of_the_lowest_empty_state_percent": {"the rest": 100}}, "ground_state": {"method": "r²SCAN", "program": "our DFT code", "energy_above_hull_meV_per_atom": 8, "magnetic_order": "none"}, "notes_on_the_results": {"notes": ["The rest of the states lies in shells that aren't named, such as most elements' outer s, or in no orbital, as between the atoms. At the conduction-band bottom it is so large that the named shells are a poor description. Most metals' empty p shells aren't projected on, so their neighbours' counts and shares take in part of that weight."]}, "run_times": {"this_property": ["Our DFT code, r²SCAN single point with density of states (24 atoms, 4×4×4 k-mesh, 9×9×9 k-mesh for the density of states): 1.9 min on 16 vCPUs (Intel Xeon)."]}}